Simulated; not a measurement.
{"formula": "Ce8CN3Cl4", "space_group": "R-3m", "property": "plasma frequency and Fermi velocity", "method": {"name": "r²SCAN", "program": "The DFT code and BoltzTraP2 26.3.1", "known_error": "In our tests on 28 metals, its plasma frequencies missed the measured ones by 13% in the median and were mostly too high, most of all in the magnets Fe and FeSn, at 1.7 and 2.6 times the measured."}, "notes": ["BoltzTraP2 interpolated the bands from 14340 irreducible k-points. The sums over the Fermi surface are at 300 K, without spin–orbit coupling, averaged over magnetic domains. The plasma frequency is Drude's, unscreened. All electrons are taken to have one mean free path λ, which isn't calculated. Correlations that make electrons heavier are left out.", "These are the figures of the magnetic order that is given, and can change much with that order.", "Where Ce's 4f states lie at the Fermi level, their correlation can make the real velocity and plasma frequency far lower.", "The remaining notes are on the crystal's structure and ground state.", "r²SCAN leaves the 4f electron of trivalent Ce at the Fermi level, which can make an insulator a metal. A partly filled 4f shell has several states in r²SCAN, and a calculation can end in one that is up to 0.1 eV per atom above the lowest.", "r²SCAN can give a metal moments that are too large, or that the real one lacks, and can choose the wrong order."], "caution": "Some of these results are doubtful; see the notes after them.", "values": {"plasma_frequency_eV": 1.52, "rms_fermi_velocity_1e5_m_per_s": 1.58, "resistivity_times_mean_free_path_1e-16_ohm_m2": 41.0, "lowest_plasma_frequency_eV": 1.02, "highest_plasma_frequency_eV": 1.72, "resistivity_times_mean_free_path_along_best_axis_1e-16_ohm_m2": 36.0, "resistivity_times_mean_free_path_along_worst_axis_1e-16_ohm_m2": 56.8}, "structure": {"cell": {"a": 7.362, "c": 21.379}, "sites": [["Ce", "6c", 0, 0, 0.2707], ["Ce", "18h", 0.1647, 0.8353, 0.6027], ["C", "3a", 0, 0, 0], ["N", "9e", 0.5, 0, 0], ["Cl", "3b", 0, 0, 0.5], ["Cl", "9d", 0.5, 0, 0.5]], "relaxed_in": "r²SCAN", "starting_structure": "a calculated one from the Alexandria database"}, "ground_state": {"method": "r²SCAN", "program": "dft", "energy_above_hull_meV_per_atom": 0, "magnetic_order": "antiferromagnetic", "kind_of_order_is_decided_in_this_method": false}, "notes_on_the_results": {"notes": ["The plasma frequency is 1.72 eV in the ab plane and 1.02 along c, with a root mean square of 1.52. On their own k-mesh, these sums have 0.74 states per eV and atom at the Fermi level.", "The resistivity times λ is 36.0 × 10⁻¹⁶ Ω m² in the ab plane and 56.8 along c, with a harmonic mean of 41.0.", "These figures aren't quite converged: between the two densest k-meshes that were used, the lowest, the middle and the highest plasma frequency differ by 0.00, 0.06 and 0.08 eV, and their root mean square by 3%.", "The remaining notes are on the crystal's structure and ground state.", "The magnetic order is undecided, since the lowest states are too close to rank with confidence.", "In its magnetic order, a distortion shifts atoms by up to 0.02 Å, which is averaged out in the structure that is given."]}, "run_times": {"this_property": ["r²SCAN single point with band energies, 43 runs (16 atoms, 648 k-points, spin-polarised): from 4.4 min (bands at 717 k-points) to 21 min (bands at 325 k-points) on 16 vCPUs, summing to 5.9 h.", "BoltzTraP2, band interpolation and Boltzmann transport, 4 runs (16 atoms, 22 bands): from 5 s (141 irreducible k-points) to 37 s (2,498 irreducible k-points) on 4 vCPUs (AMD EPYC), summing to 59 s.", "BoltzTraP2, band interpolation and Boltzmann transport, 2 runs (16 atoms, 22 bands): 1.7 min (6,876 irreducible k-points) and 10 min (14,340 irreducible k-points) on 32 vCPUs.", "Together these used 100 vCPU-hours."]}}